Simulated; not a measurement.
{"formula": "Na4Pu3ZrS8", "space_group": "R-3m", "property": "plasma frequency and Fermi velocity", "method": {"name": "r²SCAN", "program": "The DFT code and BoltzTraP2 26.3.1", "known_error": "In our tests on 28 metals, its plasma frequencies missed the measured ones by 13% in the median and were mostly too high, most of all in the magnets Fe and FeSn, at 1.7 and 2.6 times the measured."}, "notes": ["BoltzTraP2 interpolated the bands from 3281 irreducible k-points. The sums over the Fermi surface are at 300 K, without spin–orbit coupling. The plasma frequency is Drude's, unscreened. All electrons are taken to have one mean free path λ, which isn't calculated. Correlations that make electrons heavier are left out.", "In reality an actinide's 5f bands are much changed by spin–orbit coupling and by correlation, which are left out, so these figures are only a rough guide wherever those bands reach the Fermi level.", "These are the figures of the magnetic order that is given, and can change much with that order.", "The remaining notes are on the crystal's structure and ground state.", "A partly filled 5f shell has several states in r²SCAN, and a calculation can end in one that is up to 0.1 eV per atom above the lowest, with another gap and another ranking of the magnetic orders. In our tests, r²SCAN's volumes for metals with moments on plutonium ran from 6% too small to 10% too large.", "The ground state's moments on plutonium are the spins alone, without the orbital moments that spin–orbit coupling brings. The real moments on plutonium, and their order, may be quite different, and in many such metals they vanish.", "DFT can miss strong correlation in the 5f bands of plutonium, so the real states at the Fermi level may be quite different.", "r²SCAN can give a metal moments that are too large, or that the real one lacks, and can choose the wrong order."], "caution": "The crystal's structure or ground state is in some doubt; see the notes after the results.", "values": {"plasma_frequency_eV": 0.8, "rms_fermi_velocity_1e5_m_per_s": 1.04, "resistivity_times_mean_free_path_1e-16_ohm_m2": 103, "lowest_plasma_frequency_eV": 0.45, "highest_plasma_frequency_eV": 0.92, "resistivity_times_mean_free_path_along_best_axis_1e-16_ohm_m2": 76.5, "resistivity_times_mean_free_path_along_worst_axis_1e-16_ohm_m2": 333, "spin_polarisation_of_current_percent": 100}, "structure": {"cell": {"a": 8.015, "c": 19.784}, "sites": [["Na", "3a", 0, 0, 0], ["Na", "9e", 0.5, 0, 0], ["Pu", "9d", 0.5, 0, 0.5], ["Zr", "3b", 0, 0, 0.5], ["S", "6c", 0, 0, 0.2458], ["S", "18h", 0.1564, 0.8436, 0.5751]], "relaxed_in": "r²SCAN", "starting_structure": "a calculated one from the Alexandria database"}, "ground_state": {"method": "r²SCAN", "program": "dft", "energy_above_hull_meV_per_atom": 15, "magnetic_order": "ferromagnetic", "kind_of_order_is_decided_in_this_method": false}, "notes_on_the_results": {"notes": ["The plasma frequency is 0.92 eV in the ab plane and 0.45 along c, with a root mean square of 0.80.", "The resistivity times λ is 76.5 × 10⁻¹⁶ Ω m² in the ab plane and 333 along c, with a harmonic mean of 103.", "The mean plasma frequency is 0.80 eV for the majority spin and 0.00 eV for the minority spin, which add in squares. In these sums the two spins have 0.52 and 0.00 states per eV and atom. With one relaxation time, the current's spin polarisation is 100%, in favour of the majority spin.", "The remaining notes are on the crystal's structure and ground state.", "The magnetic order is undecided, since the lowest states are too close to rank with confidence.", "Spin–orbit coupling takes the ground state's density of states at the Fermi level from 0.51 to 0.74 per eV per atom. So large a change may come from a sharp peak, and is then unreliable."]}, "run_times": {"this_property": ["r²SCAN single point with band energies, 20 runs (16 atoms, 784 k-points, spin-polarised): from 62 s (bands at 32 k-points) to 5.6 min (bands at 410 k-points) on 16 vCPUs, summing to 61 min.", "BoltzTraP2, band interpolation and Boltzmann transport, 5 runs (16 atoms): from 3 s (13 bands, 32 irreducible k-points) to 12 s (14 bands, 1,156 irreducible k-points) on 4 vCPUs (Intel Xeon), summing to 28 s.", "BoltzTraP2, band interpolation and Boltzmann transport (16 atoms, 14 bands, 3,281 irreducible k-points): 42 s on 32 vCPUs (AMD EPYC).", "Together these used 17 vCPU-hours."]}}